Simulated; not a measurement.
{"formula": "LaSc3Ni8", "space_group": "P3m1", "property": "orbital make-up of the electronic states", "method": {"name": "r²SCAN, with Löwdin's projections of the states", "program": "our DFT code", "known_error": "In our tests on 61 crystals, our DFT code and VASP agreed within 0.05 eV on a centre and 1 point on a share nine times in ten, but another choice of orbitals often changes a share by 10 to 60% of itself, and typically moves a centre by 0.1 eV, or by 0.3 for an early metal's d and 0.7 for a metal's p."}, "notes": ["Our DFT code projects the states on free atoms' orbitals, made orthogonal by Löwdin's method, and our own script averages over energy, so counts and shares are approximate.", "A shell's centre is the mean energy of the middle 80% of its filled states, over all its element's atoms, and its marks are the means around their 10% and 90% points. Its count includes its share of the bonds, so a formally empty shell has one too.", "Energies are from the Fermi level, and states are counted down to −12 eV, or −17 for La 5d and Sc 3d. A shell may have gaps between its marks, so its centre is a mean and needn't be a level. Weight in a distant band can pull a mark far out, and the centre too.", "Densities of states are of both spins, and are converged to about 5%, except beside narrow peaks and in dips. Those at the Fermi level are averaged over about 0.1 eV, so beside a steep edge they take in its tail.", "The rest of the states lies in shells that aren't named, such as most elements' outer s, or in no orbital, as between the atoms. Most metals' empty p shells aren't projected on, so their neighbours' counts and shares take in part of that weight.", "The d shells of La and Sc are wide enough to take in part of the neighbours' states, so their weight in the filled states and at the Fermi level can be too high.", "The f shell of La is empty in the free atom, so its count is mixed in from other states, and its weight in the filled states and at the Fermi level depends much on the projection."], "values": {"filled_shells": {"La 5d": {"electrons_per_atom": 2.9, "centre_eV": -2.76, "lower_mark_eV": -4.7, "upper_mark_eV": -0.7}, "La 4f": {"electrons_per_atom": 0.3, "centre_eV": -1.9, "lower_mark_eV": -3.3, "upper_mark_eV": -0.5}, "Sc 3d": {"electrons_per_atom": 1.9, "centre_eV": -2.3, "lower_mark_eV": -4.4, "upper_mark_eV": -0.4}, "Ni 3d": {"electrons_per_atom": 8.8, "centre_eV": -1.98, "lower_mark_eV": -3.4, "upper_mark_eV": -0.7}}, "states_at_the_fermi_level_per_eV_per_atom": 0.7, "mean_states_per_eV_per_atom_in_ranges_from_the_fermi_level": {"−1.5 to 0 eV": 1.58, "−0.3 to 0 eV": 0.92, "0 to 0.3 eV": 0.64, "0 to 1.5 eV": 0.91}, "shares_at_the_fermi_level_percent": {"Ni 3d": 57, "Sc 3d": 17, "La 5d": 6, "La 4f": 1, "the rest": 18}, "states_at_the_fermi_level_per_eV_per_atom_of_its_element": {"La 5d": 0.5, "La 4f": 0.064, "Sc 3d": 0.49, "Ni 3d": 0.6}}, "structure": {"cell": {"a": 4.928, "c": 8.099}, "sites": [["La", "1a", 0, 0, 0], ["Sc", "1a", 0, 0, 0.381], ["Sc", "1b", "1/3", "2/3", 0.4896], ["Sc", "1b", "1/3", "2/3", 0.8498], ["Ni", "1c", "2/3", "1/3", 0.4294], ["Ni", "1c", "2/3", "1/3", 0.9281], ["Ni", "3d", 0.499, 0.501, 0.1917], ["Ni", "3d", 0.8319, 0.1681, 0.6727]], "relaxed_in": "r²SCAN", "starting_structure": "a calculated one from the Alexandria database"}, "ground_state": {"method": "r²SCAN", "program": "our DFT code", "energy_above_hull_meV_per_atom": 59, "magnetic_order": "none"}, "notes_on_the_results": {"notes": ["Within 1.5 eV of the Fermi level the density of states, per eV and atom and averaged over about 0.1 eV, is highest (2.49) at −1.20 eV. Within 1.5 eV of the Fermi level it is lowest (0.56) at +0.35 eV."]}, "run_times": {"this_property": ["Our DFT code, r²SCAN single point with density of states (12 atoms, 320 k-points, 1,800-point k-mesh for the density of states): 91 s on 16 vCPUs (Intel Xeon)."]}}